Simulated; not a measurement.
{"material": "amorphous SiO₂/largely crystalline HfO₂ with an oxide layer of 75% Tc and 25% Nb", "family": "dipole layers between amorphous silica and largely crystalline hafnia", "design": {"dopant": "Nb", "codopant": "Tc", "share": 75}, "added_cations_1e14_per_cm2": {"Nb": 1.81, "Tc": 5.44}, "method": "Learned potentials made this structure. NEP89 quenched the two films, and PET-MAD relaxed them, and then, with every mass set to 25 u, melted the middle of the stack at 5000 K, held it at 3200 K for 4.5 ps, cooled it to 1400 K in 9 ps and then to 100 K, and relaxed it. r²SCAN at 500 eV (PAW, Γ point, dipole correction) then relaxed it for up to 12 steps, towards 0.12 eV/Å. Atoms tagged 0 stayed where the potentials put them, and those tagged 2 moved as one body. The undoped stacks' and crystalline oxides' values were calculated beforehand in the DFT code, with the same PAW files. A threshold shift is the vacuum step of a blank, which is the same stack with a layer of HfO₂, less this stack's. In trials with Tc alone, no chain of bonds joined the silica to the hafnia in 8 of 11 cells. The shift of such a cell is that of two separate faces with the oxide between them, and not of a bonded gate stack.", "check_against_measurements": "This method missed its check: for six elements, differences between mean shifts were 0.32 V off, where 0.25 was allowed and predicting no change gives 0.44. That supports a large change's direction, and not its size. The other quantities are unchecked. No measured shift was compared for Nb. No measured shift was compared for Tc.", "limits": "There is no silicon channel, gate metal or fixed charge, and the layer was put at the interface by hand. The potentials have no explicit long-range electrostatics. PET-MAD's energies favour large dipoles more than r²SCAN's do, so it probably exaggerates differences between layers. The slab's free faces can set its gap. The melt's height is fixed by an assumed volume for each oxide, which the added thickness mostly repeats.", "note": "This is one small glass. Its step scatters from glass to glass by 0.6 to 1.2 V, depending on the layer, so only the mean of many is a prediction. A state's shares are as the DFT code divides it among the atoms, and another division would give other shares.", "zero_of_the_shifts": "The blank only adds HfO₂ to HfO₂, which should shift nothing, yet its vacuum step lies 0.26 ± 0.05 V from that of the stack with no layer, for an unknown cause. So the zero of these shifts is unsure by about that much, and those from the blank were mostly more negative than the measured ones.", "r2SCAN": {"vacuum_step_hafnia_less_silica_eV": -2.409, "slab_gap_eV": 2.127, "highest_filled_state_shares": {"O": 0.97, "Si": 0.03, "Hf": 0.0, "Nb": 0.0, "Tc": 0.0}, "lowest_empty_state_shares": {"O": 0.46, "Si": 0.0, "Hf": 0.02, "Nb": 0.1, "Tc": 0.43}, "threshold_shift_V": 0.783, "largest_force_left_eV_per_angstrom": 0.114, "dopants": {"Nb": {"effective_coordination_number": 4.86, "oxygen_bond_angstrom": 1.935, "share_of_its_oxygens_on_Si": 0.0, "share_of_its_oxygens_on_Hf": 0.55}, "Tc": {"effective_coordination_number": 3.83, "oxygen_bond_angstrom": 1.708, "share_of_its_oxygens_on_Si": 0.0, "share_of_its_oxygens_on_Hf": 0.17}}, "Si_O_Si_bridges": 48, "oxygens_on_one_Si": 0, "O_O_bonds": 0}, "structure_from_the_learned_potentials": {"cell_angstrom": [10.5, 10.5, 32.0], "elements": "O Si O O O O O O O O O O O Si Si Si O O Si Si O O O O Si Si O Si Si O Si O Si O O O O Si O Si Si O O O Si O O O O O Si O O O O O O O Si O Si O Si O O Si Si Si Si O O O O Hf O O O Hf O O O Hf O O Hf O O Hf Hf O O Hf O O O O Hf O O O O Hf Hf O Hf O Hf Hf O Hf O O O Hf O O Hf O O Hf O O O Hf Hf O Hf O O O O Hf Hf O O Hf O O O O O Hf O O Nb O O O O O O O O Nb O Tc O O Tc O O O O O O O Tc O O O Tc O Tc O Tc O O O", "tags": "1001100011101111001100100000111001101100011111010110100111100001110011001211212221112211222111111221212222212112122211212211211122122112211122211111111111111111111111111111111111", "positions_angstrom": [[7.681, 8.977, 12.169], [8.002, 7.991, 6.16], [7.133, 3.147, 7.531], [7.886, 6.586, 9.603], [0.971, 5.686, 10.554], [8.863, 3.274, 5.623], [6.727, 7.056, 5.773], [1.797, 2.548, 8.61], [9.81, 7.189, 12.134], [4.337, 5.594, 12.784], [3.18, 6.855, 10.901], [3.029, 1.208, 6.696], [10.257, 9.798, 12.236], [6.49, 10.062, 11.819], [9.888, 3.21, 11.939], [3.182, 6.748, 12.531], [7.755, 9.486, 5.498], [6.931, 1.698, 5.274], [4.777, 4.626, 11.513], [3.528, 9.618, 12.207], [6.109, 5.636, 7.906], [7.339, 0.576, 7.634], [10.334, 3.259, 10.377], [2.779, 5.827, 8.511], [5.842, 5.8, 6.319], [6.678, 1.872, 8.401], [9.803, 2.257, 8.078], [6.895, 0.259, 6.075], [4.816, 9.143, 9.596], [1.706, 6.284, 13.015], [0.411, 5.978, 12.079], [10.271, 7.116, 8.291], [10.006, 3.238, 6.76], [5.054, 10.041, 12.596], [5.581, 3.273, 11.927], [5.298, 10.439, 6.078], [5.822, 5.386, 10.542], [6.95, 2.477, 11.513], [10.113, 4.796, 7.206], [2.876, 5.554, 6.912], [8.895, 7.682, 8.949], [7.032, 2.224, 9.913], [8.274, 3.227, 12.018], [6.103, 9.937, 10.23], [9.235, 8.663, 11.702], [0.15, 1.892, 12.549], [8.03, 8.326, 7.744], [3.39, 4.328, 10.666], [1.516, 6.285, 6.327], [7.694, 1.166, 15.02], [0.735, 0.533, 11.84], [4.183, 9.732, 8.243], [7.063, 1.016, 12.174], [0.881, 2.665, 6.111], [4.234, 6.1, 6.188], [9.275, 8.749, 10.08], [2.253, 0.142, 12.361], [3.59, 9.327, 10.622], [2.532, 5.618, 10.083], [3.01, 3.944, 6.718], [10.464, 6.344, 6.867], [6.355, 4.455, 5.503], [4.367, 0.51, 7.281], [10.303, 4.597, 12.641], [0.634, 0.814, 10.21], [6.298, 6.336, 9.345], [2.219, 2.569, 7.03], [7.271, 3.165, 5.918], [0.38, 2.172, 9.328], [5.378, 7.661, 9.329], [9.401, 7.14, 5.861], [5.075, 1.674, 8.184], [7.405, 7.294, 23.034], [9.157, 10.116, 26.298], [3.997, 7.212, 22.822], [0.328, 7.242, 23.079], [5.657, 8.653, 24.905], [7.355, 3.167, 21.398], [2.157, 0.876, 24.718], [2.158, 3.401, 24.907], [7.408, 0.91, 26.674], [3.902, 3.239, 21.486], [2.247, 5.277, 18.365], [3.959, 4.728, 22.89], [7.406, 7.534, 25.195], [3.906, 6.161, 26.666], [0.273, 4.734, 22.539], [3.639, 8.559, 21.247], [2.158, 10.118, 26.3], [3.908, 8.969, 26.726], [9.155, 0.87, 24.715], [5.746, 5.847, 22.528], [7.478, 9.985, 22.809], [0.468, 2.018, 23.063], [0.457, 8.762, 19.141], [7.058, 10.255, 19.794], [7.528, 8.659, 21.224], [3.908, 0.91, 26.67], [2.158, 8.651, 24.907], [9.217, 2.181, 21.232], [5.658, 6.127, 24.713], [0.562, 3.156, 21.29], [3.907, 2.286, 25.199], [9.157, 3.396, 24.91], [5.657, 4.87, 26.295], [7.404, 3.72, 26.725], [3.906, 7.537, 25.197], [0.389, 8.553, 21.447], [7.406, 8.968, 26.722], [2.172, 5.831, 22.558], [3.989, 6.609, 16.804], [0.408, 3.717, 26.725], [7.344, 1.968, 23.04], [5.658, 10.119, 26.298], [9.159, 8.648, 24.907], [0.404, 6.158, 26.675], [9.187, 0.658, 22.607], [3.92, 1.995, 23.088], [9.161, 6.12, 24.714], [2.11, 0.598, 22.656], [2.152, 6.125, 24.716], [3.908, 3.72, 26.724], [2.203, 1.941, 21.139], [9.092, 5.918, 22.616], [0.407, 7.531, 25.2], [6.124, 3.52, 16.497], [5.616, 0.356, 22.706], [0.38, 9.972, 22.96], [0.408, 8.967, 26.726], [7.407, 6.161, 26.666], [10.164, 6.23, 18.794], [2.157, 4.869, 26.298], [7.406, 2.283, 25.2], [7.434, 4.69, 22.866], [5.627, 4.296, 21.078], [0.408, 2.282, 25.199], [5.657, 3.403, 24.904], [9.208, 7.205, 21.018], [5.572, 9.124, 21.445], [3.784, 9.95, 22.867], [5.66, 0.877, 24.718], [9.157, 4.868, 26.298], [0.405, 0.908, 26.67], [2.005, 7.214, 21.143], [8.088, 6.04, 19.419], [6.02, 9.534, 15.118], [10.0, 8.26, 16.57], [3.36, 8.25, 13.083], [9.209, 10.493, 17.856], [5.687, 8.549, 17.632], [4.993, 1.534, 14.666], [8.655, 4.743, 20.672], [3.268, 0.511, 16.826], [6.144, 1.165, 19.189], [0.318, 3.476, 19.205], [6.164, 0.664, 15.498], [6.719, 6.708, 20.683], [6.272, 5.884, 18.336], [4.997, 7.086, 18.047], [3.955, 10.072, 19.366], [2.277, 4.413, 21.069], [0.402, 4.54, 16.563], [9.274, 9.771, 21.057], [7.229, 2.586, 19.367], [8.487, 3.886, 15.201], [8.363, 4.816, 17.873], [9.606, 8.884, 18.071], [6.002, 0.818, 17.335], [4.072, 2.235, 18.964], [5.536, 1.656, 21.108], [0.636, 4.875, 18.186], [8.183, 7.992, 18.796], [7.424, 4.582, 16.288], [1.451, 0.917, 18.747], [3.098, 0.816, 18.465], [4.12, 7.333, 19.544], [2.013, 9.741, 21.093], [6.881, 6.033, 15.617]]}, "structure_after_r2SCAN": {"cell_angstrom": [10.5, 10.5, 32.0], "elements": "O Si O O O O O O O O O O O Si Si Si O O Si Si O O O O Si Si O Si Si O Si O Si O O O O Si O Si Si O O O Si O O O O O Si O O O O O O O Si O Si O Si O O Si Si Si Si O O O O Hf O O O Hf O O O Hf O O Hf O O Hf Hf O O Hf O O O O Hf O O O O Hf Hf O Hf O Hf Hf O Hf O O O Hf O O Hf O O Hf O O O Hf Hf O Hf O O O O Hf Hf O O Hf O O O O O Hf O O Nb O O O O O O O O Nb O Tc O O Tc O O O O O O O Tc O O O Tc O Tc O Tc O O O", "tags": "1001100011101111001100100000111001101100011111010110100111100001110011001211212221112211222111111221212222212112122211212211211122122112211122211111111111111111111111111111111111", "positions_angstrom": [[7.674, 8.985, 12.181], [8.002, 7.991, 6.16], [7.133, 3.147, 7.531], [7.892, 6.581, 9.605], [0.965, 5.689, 10.551], [8.863, 3.274, 5.623], [6.727, 7.056, 5.773], [1.797, 2.548, 8.61], [9.806, 7.198, 12.127], [4.328, 5.584, 12.774], [3.17, 6.853, 10.899], [3.029, 1.208, 6.696], [10.241, 9.811, 12.232], [6.473, 10.07, 11.86], [9.889, 3.21, 11.931], [3.173, 6.735, 12.525], [7.755, 9.486, 5.498], [6.931, 1.698, 5.274], [4.772, 4.622, 11.497], [3.527, 9.611, 12.229], [6.109, 5.636, 7.906], [7.339, 0.576, 7.634], [10.336, 3.259, 10.373], [2.779, 5.827, 8.511], [5.842, 5.8, 6.319], [6.678, 1.872, 8.401], [9.803, 2.257, 8.078], [6.895, 0.259, 6.075], [4.822, 9.154, 9.604], [1.695, 6.28, 13.009], [0.4, 5.982, 12.071], [10.271, 7.116, 8.291], [10.006, 3.238, 6.76], [5.047, 10.035, 12.665], [5.578, 3.27, 11.91], [5.298, 10.439, 6.078], [5.813, 5.391, 10.533], [6.948, 2.471, 11.513], [10.113, 4.796, 7.206], [2.876, 5.554, 6.912], [8.895, 7.682, 8.949], [7.043, 2.196, 9.919], [8.275, 3.216, 12.022], [6.082, 9.966, 10.271], [9.223, 8.67, 11.701], [0.162, 1.901, 12.549], [8.03, 8.326, 7.744], [3.381, 4.326, 10.66], [1.516, 6.285, 6.327], [8.034, 1.727, 15.265], [0.732, 0.534, 11.84], [4.183, 9.732, 8.243], [7.042, 1.027, 12.224], [0.881, 2.665, 6.111], [4.234, 6.1, 6.188], [9.261, 8.757, 10.08], [2.245, 0.132, 12.374], [3.603, 9.324, 10.645], [2.523, 5.616, 10.079], [3.01, 3.944, 6.718], [10.464, 6.344, 6.867], [6.355, 4.455, 5.503], [4.367, 0.51, 7.281], [10.291, 4.602, 12.632], [0.635, 0.816, 10.213], [6.302, 6.341, 9.341], [2.219, 2.569, 7.03], [7.271, 3.165, 5.918], [0.38, 2.17, 9.323], [5.399, 7.679, 9.338], [9.401, 7.14, 5.861], [5.075, 1.674, 8.184], [7.62, 7.56, 23.337], [9.374, 10.372, 26.603], [4.235, 7.48, 23.11], [0.543, 7.513, 23.379], [5.874, 8.909, 25.21], [7.571, 3.438, 21.69], [2.374, 1.132, 25.023], [2.375, 3.657, 25.211], [7.625, 1.166, 26.979], [4.13, 3.512, 21.783], [2.539, 5.611, 18.734], [4.181, 4.993, 23.198], [7.623, 7.79, 25.499], [4.122, 6.416, 26.971], [0.486, 5.011, 22.832], [3.868, 8.843, 21.539], [2.375, 10.374, 26.604], [4.125, 9.224, 27.031], [9.372, 1.126, 25.02], [5.969, 6.114, 22.837], [7.695, 10.26, 23.103], [0.691, 2.288, 23.363], [0.685, 9.072, 19.439], [7.295, 10.564, 20.05], [7.74, 8.968, 21.507], [4.124, 1.166, 26.974], [2.374, 8.907, 25.212], [9.436, 2.467, 21.546], [5.875, 6.383, 25.018], [0.785, 3.436, 21.592], [4.124, 2.541, 25.504], [9.374, 3.652, 25.215], [5.874, 5.125, 26.6], [7.621, 3.976, 27.03], [4.123, 7.792, 25.501], [0.611, 8.832, 21.748], [7.623, 9.224, 27.026], [2.394, 6.102, 22.859], [4.23, 6.946, 17.069], [0.626, 3.973, 27.03], [7.548, 2.234, 23.34], [5.875, 10.375, 26.603], [9.376, 8.903, 25.212], [0.622, 6.414, 26.98], [9.407, 0.932, 22.909], [4.152, 2.26, 23.385], [9.378, 6.376, 25.019], [2.331, 0.868, 22.953], [2.368, 6.38, 25.021], [4.125, 3.975, 27.029], [2.424, 2.217, 21.438], [9.306, 6.198, 22.92], [0.624, 7.787, 25.505], [6.484, 3.93, 16.615], [5.831, 0.645, 22.993], [0.601, 10.241, 23.264], [0.625, 9.223, 27.031], [7.624, 6.417, 26.971], [10.441, 6.528, 19.159], [2.374, 5.124, 26.603], [7.623, 2.539, 25.505], [7.662, 4.955, 23.164], [5.849, 4.579, 21.389], [0.625, 2.538, 25.504], [5.874, 3.658, 25.209], [9.42, 7.495, 21.32], [5.795, 9.429, 21.72], [4.005, 10.219, 23.164], [5.877, 1.132, 25.022], [9.374, 5.124, 26.603], [0.622, 1.164, 26.975], [2.235, 7.493, 21.455], [8.319, 6.337, 19.736], [6.511, 9.983, 15.293], [10.312, 8.387, 16.882], [3.356, 8.234, 13.087], [9.453, 10.693, 17.987], [5.931, 8.899, 17.871], [5.319, 1.899, 14.85], [8.873, 5.033, 20.972], [3.508, 0.846, 17.106], [6.383, 1.473, 19.427], [0.586, 3.779, 19.506], [6.534, 1.114, 15.698], [6.94, 6.99, 20.977], [6.52, 6.242, 18.598], [5.242, 7.439, 18.3], [4.185, 10.398, 19.637], [2.498, 4.689, 21.385], [0.715, 4.908, 16.895], [9.497, 10.06, 21.364], [7.451, 2.9, 19.651], [8.923, 4.358, 15.477], [8.634, 5.156, 18.173], [9.872, 9.112, 18.322], [6.296, 1.216, 17.546], [4.307, 2.556, 19.249], [5.761, 1.937, 21.386], [0.933, 5.202, 18.523], [8.433, 8.277, 19.078], [7.792, 4.998, 16.525], [1.678, 1.232, 19.017], [3.324, 1.144, 18.741], [4.369, 7.676, 19.802], [2.234, 10.019, 21.388], [7.303, 6.494, 15.922]]}, "run_times": ["melt and quench of 2 cells with the learned potential PET-MAD, 64 runs (178 atoms): 2,289 to 5,426 s each on 4 vCPUs (AMD EPYC, Intel Xeon).", "r²SCAN relaxation, 127 runs (178 atoms): 216 to 880 s each on 16 vCPUs (AMD EPYC, Intel Xeon).", "HSE06 single point, 4 runs (178 atoms): 954 to 1,669 s each on 16 vCPUs (AMD EPYC, Intel Xeon)."]}